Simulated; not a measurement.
{"formula": "Tl2BaO4", "space_group": "Fd-3m", "property": "relaxed structure and formation energy", "method": {"name": "r²SCAN", "program": "our DFT code", "known_error": "On oxides and halides in our tests, it missed measured formation enthalpies by 0.07 eV per atom and volumes by 1% on average. Its competing phases and elements may have used any of our builds. Put on one zero, their energies agreed within 0.13 meV per atom in nine of ten, but about one magnetic run in fifty ended in another state."}, "notes": ["A learned potential took the relaxation's first steps, and DFT finished it. No distortion of lower symmetry was looked for, except any that an order of spins or orbitals brings, so the crystal may be unstable against one.", "The values with spin–orbit coupling rest on a further run, with no atom moved. All the others leave it out. In our tests on six compounds, our DFT code and VASP differed by 0.01 eV per atom on average in the coupling's effect on the formation energy.", "The hull is built from a list of measured and predicted phases of these elements, in the same method. Most of those were relaxed by a learned potential and then loosely by DFT, which in a few left the potential's cell as it was.", "Without spin–orbit coupling, which lowers free atoms of Tl, Pb, Bi and Po, the cohesive energy is too high.", "The formation energy is relative to hcp Tl, bcc Ba and O₂ molecules."], "values": {"formation_energy_eV_per_atom": -1.388, "energy_above_hull_meV_per_atom": 56, "cohesive_energy_eV_per_atom": 3.9, "band_gap_eV": 1.07, "gap_is_direct": false, "least_direct_gap_eV": 1.18, "density_g_per_cm3": 8.22, "volume_Å3_per_atom": 17.6, "magnetic_order": "none", "formation_energy_with_spin_orbit_eV_per_atom": -1.36, "band_gap_with_spin_orbit_eV": 1.06, "least_direct_gap_with_spin_orbit_eV": 1.17, "dimensions_of_bonding": 3, "is_polar": false, "nearest_neighbours_Å": {"Tl–O": 2.31, "Ba–O": 2.49}, "neighbours": {"Tl": "6 O at 2.31 Å [TlO₆ octahedron, angles 80 to 100°]", "Ba": "4 O at 2.49 Å [BaO₄ tetrahedron]", "O": "3 Tl at 2.31 Å and 1 Ba at 2.49 Å"}, "shortest_distances_of_other_pairs_Å": {"Tl–Tl": 3.52}, "lowest_mixture_of_other_formulas": [{"formula": "Tl2Ba2O5", "space_group": "Pnma", "share_of_atoms": 0.643, "formation_energy_eV_per_atom": -1.769, "structure_is_from": "the Materials Project"}, {"formula": "Tl2O3", "space_group": "Ia-3", "share_of_atoms": 0.357, "formation_energy_eV_per_atom": -0.783, "structure_is_from": "the Materials Project"}], "energy_above_that_mixture_meV_per_atom": 29}, "structure": {"origin_choice": 2, "cell": {"a": 9.952}, "sites": [["Tl", "16c", 0, 0, 0], ["Ba", "8b", 0.375, 0.375, 0.375], ["O", "32e", 0.2306, 0.2306, 0.2306]], "relaxed_in": "r²SCAN", "before_relaxation": {"source": "a calculated one from the Open Quantum Materials Database", "space_group": "Fd-3m", "origin_choice": 2, "cell": {"a": 10.001}, "sites": [["Tl", "16c", 0, 0, 0], ["Ba", "8b", 0.375, 0.375, 0.375], ["O", "32e", 0.2309, 0.2309, 0.2309]]}}, "notes_on_the_results": {"notes": ["Through its 6 O, Tl shares edges with 6 Tl, and corners with 6 Ba. Through its 4 O, Ba shares corners with 12 Tl.", "The crystal lies 56 meV per atom above another structure of this formula, one from the Materials Project in space group Pnma. That structure has a formation energy of −1.443 eV per atom and 15.5 Å³ per atom, and is listed with 28 atoms in its primitive cell. On its own mesh of k-points, that structure's gap is 0.7 eV in r²SCAN (a full calculation, which looks between those k-points, may find it up to 1 eV narrower, or closed).", "No moments survive from a start with parallel spins.", "The band gap is indirect, from L to Γ. The least direct gap lies at Γ.", "At its size, the gap in r²SCAN is typically 20 to 40% too narrow, by our tests, and can be under half the real one."]}, "run_times": {"relaxation_and_ground_state": ["The learned potential PET-MAD, first guess at the structure, which DFT may not use (14 atoms): 9 s on 4 vCPUs (Intel Xeon).", "Our DFT code, r²SCAN single point, 3 runs (14 atoms): from 6 s (3×3×3 k-mesh) to 26 s (4×4×4 k-mesh, spin-polarised) on 4 vCPUs (Intel Xeon), summing to 43 s.", "Our DFT code, r²SCAN relaxation (14 atoms, 4×4×4 k-mesh, 4 steps): 21 s on 4 vCPUs (Intel Xeon).", "Our DFT code, r²SCAN single point with band energies, 2 runs (14 atoms, 4×4×4 k-mesh): 11 s (bands at 20 k-points) and 12 s (bands at 5 k-points) on 4 vCPUs (Intel Xeon).", "Our DFT code, r²SCAN+SOC single point with band energies (14 atoms, 3×3×3 k-mesh, bands at 9 k-points): 7 s on 16 vCPUs (Intel Xeon).", "Together these used 8.3 vCPU-minutes."]}}